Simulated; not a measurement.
{"formula": "RbKCu4P2", "space_group": "I-4m2", "property": "spin–orbit splittings at the band edges", "method": {"name": "r²SCAN with spin–orbit coupling", "program": "dft", "known_error": "In our tests on 11 semiconductors with no atom heavier than tellurium, r²SCAN's split-off energies were typically 5% under the measured ones (in Carrier and Wei, arXiv:cond-mat/0403409), while its gaps are usually too narrow, and its spin splittings have had only one test against measurement (Sakano et al., arXiv:1205.3005)."}, "notes": ["The bands, and so the gap, were made self-consistent with spin–orbit coupling, with no atom moved."], "caution": "The crystal's structure or ground state is in some doubt; see the notes after the results.", "values": {"r²SCAN_gap_without_the_coupling_eV": 0.84, "r²SCAN_gap_with_the_coupling_eV": 0.82, "valence_top_at": "Γ", "conduction_bottom_at": "Γ", "valence_spin_splitting_meV": 0, "valence_spin_splitting_coefficient_α_eV_Å": "under 0.05", "conduction_spin_splitting_meV": 0, "conduction_spin_splitting_coefficient_α_eV_Å": "under 0.05"}, "structure": {"cell": {"a": 5.217, "c": 14.019}, "sites": [["Rb", "2a", 0, 0, 0], ["K", "2c", 0, 0.5, 0.25], ["Cu", "8i", 0.2477, 0, 0.3741], ["P", "2b", 0, 0, 0.5], ["P", "2d", 0, 0.5, 0.75]], "relaxed_in": "r²SCAN+rVV10", "starting_structure": "a calculated one from the Open Quantum Materials Database"}, "ground_state": {"method": "r²SCAN+rVV10", "program": "dft", "energy_above_hull_meV_per_atom": 115, "magnetic_order": "none"}, "notes_on_the_results": {"notes": ["Without the coupling, neither edge is a threefold level that lies clear of the other bands, so no split-off energy is given.", "Spins at the valence edge: the band's two branches lie within 1 meV of each other. Near Γ they have no splitting that is linear in k, or one with a coefficient under 0.05 eV Å.", "Spins at the conduction edge: the band's two branches lie within 1 meV of each other. Near Γ they have no splitting that is linear in k, or one with a coefficient under 0.05 eV Å. The fit gives about 0.017, which is too small to be resolved here.", "The remaining notes are on the crystal's structure and ground state.", "At its size, the gap in r²SCAN+rVV10 is typically 20 to 40% too narrow, by our tests, and can be under half the real one."]}, "run_times": {"this_property": ["r²SCAN single point, 2 runs (8 atoms): 9 s (75 k-points) and 14 s (200 k-points) on 4 vCPUs (Intel Xeon).", "r²SCAN single point with band energies, 4 runs (8 atoms, 147 k-points): from 9 s (bands at 5 k-points) to 24 s (bands at 65 k-points) on 4 vCPUs (Intel Xeon), summing to 65 s.", "r²SCAN+SOC single point with band energies (8 atoms, 75 k-points, with a search for the band edges over many further k-points): 24 s on 16 vCPUs (Intel Xeon).", "Together these used 12 vCPU-minutes."]}}